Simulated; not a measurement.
{"formula": "Ta2O4.833Se0.167", "space_group": "C2/c", "property": "random alloy", "of": {"alloy": "Ta2(O1-xSex)5", "x": 0.033}, "method": {"name": "r²SCAN on a special quasirandom cell of 84 atoms, at 0 K and without the entropy of mixing; the gap is HSE06's without spin–orbit coupling, self-consistent on one k-point, plus what a dense mesh adds in the end members, and with degenerate band edges averaged", "program": "The DFT code, and icet 4.0 for the arrangement", "known_error": "In our tests on 25 oxides of early transition metals to which it gave 2 to 4 eV, HSE06 missed the measured gap, mostly an edge of absorption, by 0.4 eV on average, and was usually too wide."}, "notes": ["In our tests two codes' mixing energies differed by up to 1.3 meV per atom, which here would be 0.06 eV in the interaction parameter.", "The cell holds only 2 Se atoms, so it is a rough stand-in for a random alloy.", "The distances are means over each shared site's 2 or 3 nearest atoms.", "Se could take 3 kinds of site, and which it prefers wasn't sought.", "The formation energy is relative to bcc Ta, O₂ molecules and trigonal Se.", "Coordinates of k are in the reciprocal axes of the conventional cell."], "values": {"band_gap_eV": 2.56, "band_gap_with_spin_orbit_eV": null, "gap_type": null, "bowing_at_this_x_eV": null, "end_members_gaps_in_this_structure_eV": {"Ta2O5": 4.73}, "mixing_energy_meV_per_atom": 61.8, "interaction_parameter_eV_per_shared_site": 2.685, "formation_energy_eV_per_atom": -2.948, "density_g_per_cm3": 8.68, "volume_Å3_per_atom": 12.37, "volume_above_vegards_law_percent": 0.5, "mean_nearest_neighbour_distances_Å": {"Ta–O": 2.01, "Ta–Se": 2.44}}, "structure": {"cell": {"a": 12.891, "b": 4.93, "c": 5.602, "beta": 103.41}, "sites": [["Ta", "8f", 0.1404, 0.2478, 0.2669], [{"O": 0.967, "Se": 0.033}, "4e", 0, 0.113, 0.25], [{"O": 0.967, "Se": 0.033}, "8f", 0.1105, 0.4421, 0.9755], [{"O": 0.967, "Se": 0.033}, "8f", 0.2039, 0.0717, 0.6292]], "relaxed_in": "r²SCAN", "starting_structure": "one between the relaxed Ta2O5 and Ta2Se5, both begun in the structure of Ta2O5, which is a calculated one from the Open Quantum Materials Database"}, "ground_state": {"method": "r²SCAN", "program": "dft", "energy_above_hull_meV_per_atom": 67}, "notes_on_the_results": {"notes": ["The valence top has only 18% of its weight at zone-boundary point k = (1, 0, 0). So the gap is neither direct nor indirect, and may be that of an impurity level within Ta2O5's gap.", "The gap with spin–orbit coupling has no value, since an end member's gap in r²SCAN is too narrow for the coupling's change to be told. Taken as it stands, the coupling's change of −0.03 eV would give 2.53 eV.", "The bowing has no value, since the end members' structures differ too much. Taken as they stand, the gaps would give 65.66 eV.", "That figure is of the gap from zone-boundary point k = (1, 0, 0) to near k = (0.17, 0.44, −0.08), which is 4.79 eV in Ta2O5 and 1.22 in Ta2Se5.", "In the form that it relaxes to, Ta2Se5 has a gap of 0.41 eV.", "Ta2Se5 keeps this space group, but differs much from Ta2O5 in its atoms' places or its cell's shape, and the mixing energy and Vegard's law are taken from that form.", "Among measured and predicted phases the hull is of Ta2O5 (C2/c), TaSe3 (P2_1/m) and TaSe2 (R3m), and lies 5 meV per atom below those end members.", "The structure is the supercell's average, in Ta2O5's symmetry, and the atoms lie up to 0.60 Å from its sites. A learned potential took the relaxation's first steps, and DFT finished it."]}, "run_times": {"this_property": ["r²SCAN single point, 3 runs (14 atoms): from 3 s (48 k-points) to 30 s (240 k-points) on 4 vCPUs (Intel Xeon), summing to 59 s.", "r²SCAN relaxation (14 atoms, 60 k-points, 6 steps): 5 s on 16 vCPUs (Intel Xeon).", "r²SCAN single point with band energies, 2 runs (14 atoms, 60 k-points): 5 s (bands at 39 k-points) and 8 s (bands at 134 k-points) on 16 vCPUs (Intel Xeon).", "r²SCAN single point with band energies (14 atoms, 60 k-points, bands at 17 k-points): 3 s on one H100 GPU.", "r²SCAN+SOC single point with band energies (14 atoms, 48 k-points, bands at 12 k-points): 3 s on one H100 GPU.", "The learned potential PET-MAD, first guess at the structure, which DFT may not use (14 atoms): 12 s on 4 vCPUs (AMD EPYC).", "r²SCAN single point, 6 runs (14 atoms): from 9 s to 24 s (both of those: 48 k-points) on 4 vCPUs, summing to 1.7 min.", "r²SCAN single point, 3 runs (14 atoms, 120 k-points): 11 to 32 s each on 16 vCPUs (Intel Xeon), summing to 58 s.", "r²SCAN relaxation, 4 runs: from 8 s (14 atoms, 36 k-points, 2 steps) to 2.1 min (84 atoms, 2×2×2 k-mesh, 6 steps) on 16 vCPUs (Intel Xeon), summing to 2.9 min.", "r²SCAN single point with band energies, 3 runs: from 8 s (14 atoms, 75 k-points, bands at 20 k-points) to 53 s (84 atoms, 1 k-point, bands at 13 k-points) on 16 vCPUs (Intel Xeon), summing to 98 s.", "r²SCAN single point with band energies, 4 runs (14 atoms): from 7 s (6 k-points, bands at 10 k-points) to 36 s (75 k-points, bands at 16 k-points) on 4 vCPUs (Intel Xeon), summing to 89 s.", "The learned potential PET-MAD, relaxations of the shaken end members, with the choice of their supercell (84 atoms): 94 s on 4 vCPUs (AMD EPYC).", "HSE06 single point with band energies, 4 runs (14 atoms, bands at 10 k-points): from 11 s (6 k-points) to 58 s (48 k-points) on 16 vCPUs, summing to 2.0 min.", "icet and the learned potential PET-MAD, search for a special quasirandom structure, and its relaxation to start DFT from (84 atoms): 84 s on 4 vCPUs (AMD EPYC).", "r²SCAN+SOC single point with band energies (14 atoms, 6 k-points, bands at 10 k-points): 14 s on 4 vCPUs (Intel Xeon).", "r²SCAN+SOC single point with band energies (14 atoms, 6 k-points, bands at 10 k-points): 23 s on 16 vCPUs (Intel Xeon).", "HSE06 single point with unfolded bands (84 atoms, 1 k-point, bands at 9 k-points): 25 min on 16 vCPUs (Intel Xeon).", "Together these used 9.2 vCPU-hours and 5 s of an H100.", "Of these, the runs added for a random alloy's supercell (methods run: r²SCAN, a learned potential, HSE06, r²SCAN+SOC) used 9.2 vCPU-hours and 3 s of an H100.", "A calculation may also rest on runs that weren't added for it.", "Its runs, timed or not, include those on its pure end members."]}}